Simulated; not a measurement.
{"formula": "CsRh5Se8", "space_group": "C2/m", "property": "spin–orbit splittings at the band edges", "method": {"name": "r²SCAN with spin–orbit coupling", "program": "dft", "known_error": "In our tests on 11 semiconductors with no atom heavier than tellurium, r²SCAN's split-off energies were typically 5% under the measured ones (in Carrier and Wei, arXiv:cond-mat/0403409), while its gaps are usually too narrow, and its spin splittings have had only one test against measurement (Sakano et al., arXiv:1205.3005)."}, "notes": ["The bands, and so the gap, were made self-consistent with spin–orbit coupling, with no atom moved.", "The crystal has an inversion, which with time reversal keeps every level twofold, so no band's spins are split.", "Coordinates of k are in the reciprocal axes of the conventional cell."], "caution": "The crystal's structure or ground state is in some doubt; see the notes after the results.", "structure": {"cell": {"a": 19.11, "b": 3.706, "c": 8.958, "beta": 105.13}, "sites": [["Cs", "2a", 0, 0, 0], ["Rh", "2d", 0, 0.5, 0.5], ["Rh", "4i", 0.1603, 0, 0.4777], ["Rh", "4i", 0.2031, 0, 0.8276], ["Se", "4i", 0.0759, 0, 0.6407], ["Se", "4i", 0.2619, 0, 0.3452], ["Se", "4i", 0.3231, 0, 0.0131], ["Se", "4i", 0.411, 0, 0.6629]], "relaxed_in": "r²SCAN", "starting_structure": "a calculated one from the Alexandria database"}, "values": {"r²SCAN_gap_without_the_coupling_eV": 0.23, "r²SCAN_gap_with_the_coupling_eV": 0.21, "valence_top_at": "zone-boundary point k = (1, 0, −0.5)", "conduction_bottom_at": "near k = (0.52, 0.4, 0.25)", "valence_spin_splitting_meV": 0, "valence_spin_splitting_coefficient_α_eV_Å": 0, "conduction_spin_splitting_meV": 0, "conduction_spin_splitting_coefficient_α_eV_Å": 0}, "ground_state": {"method": "r²SCAN", "program": "dft", "energy_above_hull_meV_per_atom": 0, "magnetic_order": "none"}, "notes_on_the_results": {"notes": ["Without the coupling, neither edge is a threefold level that lies clear of the other bands, so no split-off energy is given.", "The remaining notes are on the crystal's structure and ground state.", "In r²SCAN, a gap as narrow as this crystal's is often half the real one, or less."]}, "run_times": {"this_property": ["r²SCAN+SOC single point with band energies (14 atoms, 60 k-points, with a search for the band edges over many further k-points): 44 s on 16 vCPUs (Intel Xeon)."]}}